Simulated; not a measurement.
{"formula": "C5H9NO3", "space_group": "P2_1/c", "property": "orbital make-up of the electronic states", "method": {"name": "r²SCAN+rVV10, with Löwdin's projections of the states", "program": "our DFT code", "known_error": "In our tests on 61 crystals, our DFT code and VASP agreed within 0.05 eV on a centre and 1 point on a share nine times in ten, but another choice of orbitals often changes a share by 10 to 60% of itself, and typically moves a centre by 0.1 eV, or by 0.3 for an early metal's d and 0.7 for a metal's p."}, "notes": ["Our DFT code projects the states on free atoms' orbitals, made orthogonal by Löwdin's method, and our own script averages over energy, so counts and shares are approximate.", "A shell's centre is the mean energy of the middle 80% of its filled states, over all its element's atoms, and its marks are the means around their 10% and 90% points. Its count includes its share of the bonds, so a formally empty shell has one too.", "Energies are from the valence-band top, and states are counted down to −12 eV. A shell may have gaps between its marks, so its centre is a mean and needn't be a level. Weight in a distant band can pull a mark far out, and the centre too.", "The shares of the highest filled and the lowest empty state are means over any states that are degenerate with them. Those within 0.3 eV can differ, since a flatter band nearby can outweigh that state.", "The rest of the states lies in shells that aren't named, such as most elements' outer s, or in no orbital, as between the atoms.", "The remaining notes are on the crystal's structure and ground state.", "In a crystal of molecules, the gap in r²SCAN+rVV10 was typically 35 to 45% narrower than by G₀W₀ in our tests."], "caution": "Some of these results are doubtful; see the notes after them.", "structure": {"cell": {"a": 8.669, "b": 6.764, "c": 12.213, "beta": 126.83}, "sites": [["C", "4e", 0.0327, 0.2334, 0.4525], ["C", "4e", 0.2391, 0.2253, 0.0019], ["C", "4e", 0.243, 0.5823, 0.4221], ["C", "4e", 0.2581, 0.2439, 0.8849], ["C", "4e", 0.38, 0.1451, 0.624], ["H", "4e", 0.0048, 0.5817, 0.0859], ["H", "4e", 0.0271, 0.2475, 0.5393], ["H", "4e", 0.148, 0.6782, 0.7404], ["H", "4e", 0.1498, 0.1605, 0.302], ["H", "4e", 0.2501, 0.5536, 0.5915], ["H", "4e", 0.3476, -0.0106, 0.5953], ["H", "4e", 0.3694, 0.1719, 0.7074], ["H", "4e", 0.4024, 0.2083, 0.4221], ["H", "4e", 0.5271, 0.1757, 0.6602], ["O", "4e", 0.1031, 0.631, 0.6492], ["O", "4e", 0.2282, 0.045, 0.8312], ["O", "4e", 0.2251, 0.7614, 0.4005], ["N", "4e", 0.2819, 0.4858, 0.5322]], "relaxed_in": "r²SCAN+rVV10", "starting_structure": "a measured one from the Crystallography Open Database"}, "values": {"filled_shells": {"C 2p": {"electrons_per_atom": 2.6, "centre_eV": -4.82, "lower_mark_eV": -8.6, "upper_mark_eV": -2.0}, "H 1s": {"electrons_per_atom": 0.7, "centre_eV": -5.18, "lower_mark_eV": -10.4, "upper_mark_eV": -1.9}, "O 2p": {"electrons_per_atom": 4.6, "centre_eV": -3.52, "lower_mark_eV": -7.8, "upper_mark_eV": -0.8}, "N 2p": {"electrons_per_atom": 3.9, "centre_eV": -4.92, "lower_mark_eV": -9.7, "upper_mark_eV": -0.3}}, "shares_within_0.3_eV_of_the_valence_band_top_percent": {"O 2p": 39, "N 2p": 28, "C 2p": 24, "H 1s": 7, "the rest": 3}, "shares_within_0.3_eV_of_the_conduction_band_bottom_percent": {"C 2p": 50, "O 2p": 24, "N 2p": 10, "H 1s": 5, "the rest": 11}, "shares_of_the_highest_filled_state_percent": {"O 2p": 40, "N 2p": 28, "C 2p": 24, "H 1s": 6, "the rest": 3}, "shares_of_the_lowest_empty_state_percent": {"C 2p": 47, "O 2p": 20, "H 1s": 9, "N 2p": 9, "the rest": 15}}, "ground_state": {"method": "r²SCAN+rVV10", "program": "our DFT code", "energy_above_hull_meV_per_atom": 149, "magnetic_order": "none"}, "notes_on_the_results": {"notes": ["What a shell has below the lowest energy that is counted, as in the 2s bands of N, O and F, is left out, so its count can be short. That limit may run through a band here, so the marks and centres of H 1s may depend on it.", "The remaining notes are on the crystal's structure and ground state.", "Its volume ends 8% smaller than in the measured structure from which it began. The calculation leaves out thermal and zero-point expansion."]}, "run_times": {"this_property": ["Our DFT code, r²SCAN+rVV10 single point with density of states (72 atoms, 36 k-points, 336-point k-mesh for the density of states): 4.3 min on 16 vCPUs (Intel Xeon)."]}}